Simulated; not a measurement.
{"formula": "Na2ZnP2O7", "space_group": "P4_2/mnm", "property": "elastic stiffness", "method": {"name": "r²SCAN, from the stresses under small strains with the atoms relaxed, at 0 K", "program": "dft", "known_error": "In our tests of r²SCAN on semiconductors and insulators without moments, the bulk modulus was typically 6% from the measured one (167 crystals), and the shear modulus 4%, mostly too high (57)."}, "notes": ["The remaining notes are on the crystal's structure and ground state.", "A real form can lie above another if it is made at high pressure or temperature. DFT can also misrank two forms, as r²SCAN puts rutile above anatase, and hcp Co above bcc.", "The gap in r²SCAN is typically 20 to 30% too narrow, by our tests."], "caution": "Some of these results are doubtful; see the notes after them.", "values": {"bulk_modulus_GPa": null, "shear_modulus_GPa": null, "young_modulus_GPa": null, "poisson_ratio": null, "elastically_stable": null, "elastic_constants_GPa": null, "density_g_per_cm3": 3.11}, "structure": {"cell": {"a": 7.717, "c": 10.242}, "sites": [["Na", "4f", 0.1442, 0.1442, 0], ["Na", "4g", 0.3066, 0.6934, 0], ["Zn", "4d", 0, 0.5, 0.25], ["P", "8j", 0.3612, 0.3612, 0.2096], ["O", "4e", 0, 0, 0.3476], ["O", "8j", 0.3633, 0.3633, 0.3561], ["O", "16k", 0.0808, 0.692, 0.3547]], "relaxed_in": "r²SCAN", "starting_structure": "a calculated one from the Materials Project"}, "ground_state": {"method": "r²SCAN", "program": "dft", "energy_above_hull_meV_per_atom": 9, "magnetic_order": "none"}, "notes_on_the_results": {"notes": ["A strain of about 1% moves atoms by up to 0.55 Å, and that cell ends about 8 meV per atom below the relaxed crystal. So the crystal is unstable, or only a small barrier keeps it from a lower structure, and there are no reliable elastic constants. Atoms of the site O3, counting that element's sites in the structure's order, move furthest, one of them roughly along [120], under the strain ε₂ = −1%, ε₅ = +1.5% (x along a and y in the plane of a and b).", "A linear fit to the stresses all the same gives, in GPa, C₁₁ = 111, C₁₂ = 46.4, C₁₃ = 19.9, C₃₃ = 98.4, C₄₄ = 1.9, C₆₆ = 42.1 (atoms relaxed under strains of about 1%, x along a and y in the plane of a and b). Hill's mean of those gives a bulk modulus of 54.1 GPa and a shear modulus of 14.5 GPa. These numbers may be far off, and don't count as results.", "That fit includes the lower structure's stress, so its numbers aren't this crystal's.", "The remaining notes are on the crystal's structure and ground state.", "The crystal lies 9 meV per atom above another structure of this formula, one from the Materials Project in space group P2_1/c."]}, "run_times": {"this_property": ["r²SCAN relaxation in a fixed cell for the elastic constants, 4 runs (48 atoms, 36 k-points): from 66 s (6 steps) to 2.7 min (9 steps) on 16 vCPUs (Intel Xeon), summing to 6.5 min."]}}